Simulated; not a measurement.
{"fragment": "SiBr3CH3", "formula": "SiCH3Br3", "face": "tetragonal MoSi₂(110)", "about": "Part of a network of reactions for the thermal atomic layer deposition of MoSi2 on itself. The slab was cut from the crystal at rev-vdW-DF2's lattice (a = 3.215, c = 7.867 Å), and is 6.8 Å thick, with its lowest 50% of atoms held and Mo and Si outermost. In rev-vdW-DF2 its surface energy is 8% above that of the lowest face that was tried, (112), at chemical potentials midway between those of the film's equilibria with its two neighbouring solids. In rev-vdW-DF2's tests of this slab with Cl, CO and an adatom, a finer k-mesh than the energies' moved an energy of adsorption by up to 0.005 eV (0.2%), a wider cell (where the site was the same) by 0.007 eV (0.3%), and more held layers by 0.04 eV (2.1%), where the percentages are of those energies' mean size. The film is taken to be this form of the crystal, though it may grow in another, or be amorphous.", "method": "Plane-wave PAW DFT. rev-vdW-DF2 made the structures and vibrations, from starts that learned potentials proposed, and r²SCAN+rVV10, optB88-vdW and RPBE are single points on those structures. optB88-vdW is close kin to rev-vdW-DF2, so their agreement shows little, and RPBE has no dispersion, so it binds large fragments too weakly. A star marks what is adsorbed. Each fragment is alone in its cell on a clean face, where a film that grows is crowded and rough. Energies are electronic, with no zero-point energy unless they say so. The slab is Mo28Si56, with its lowest 42 atoms held, in a cell of 1.25 nm² by 25 Å, with a dipole correction. Its k-mesh is 2×2 shifted for structures and 3×3 for energies, which are extrapolated from a Gaussian smearing of 0.2 eV. Each energy had a search for lower electronic states. rev-vdW-DF2's also tested for a magnet, and the other methods have spin only where it found one. Free molecules and solids were relaxed in rev-vdW-DF2 too, in cells and meshes of their own, and each method has one cutoff for them and the slab. Atoms count as bonded within 1.22 times the sum of their covalent radii plus 0.1 Å, and hollows of different stacking aren't told apart. Wavenumbers are with the slab held still, so by the reduced mass the stretch of a bond to one of its atoms is too low, by up to about half where that atom is much the lighter.", "search": "The learned potential PET-MAD relaxed 112 starts, which were made by bringing the free molecule down onto the face, and as that could put its centre on the slab, 72 more that were docked. It then tried 96 changes to the lowest. Another learned potential relaxed 144 more starts. DFT relaxed 2 of the proposed structures.", "known_errors": ["Against 9 binding energies of H, O and small molecules on Ru, Rh and Ir, derived from measurements, the mean absolute error was 0.33 eV (29% of the mean size) in rev-vdW-DF2, 0.49 (43%) in r²SCAN+rVV10, 0.33 (29%) in optB88-vdW and 0.29 (25%) in RPBE. In rev-vdW-DF2, all of them were too strong. RPBE's error is mostly that of NH₃ and two alkanes, which it binds too weakly or not at all. In rev-vdW-DF2, 7 differences between them of over 0.2 eV (0.61 on average) were 25% off, and 100% had the right sign. So rev-vdW-DF2 missed our pass mark (0.2 eV and 25%, with differences under 50% off and 85% right in sign). Trends between faces are barely tested. No measured case had a halogen, a precursor or a large ligand, or was on Mo or a compound.", "A random 75 early fragments were searched again, about three times as hard and from another seed. In rev-vdW-DF2 that found a state over 0.1 eV lower (3% of a mean formation energy) in 6 of them, by at most 0.8 eV. The larger ones among them had had about 50 to 65 starts on PET-MAD, where later ones have 112."], "adsorption_energy_eV": {"reaction": "SiBr3CH3(g) → SiBr3CH3*", "rev-vdW-DF2": -2.29, "r²SCAN+rVV10": -2.18, "optB88-vdW": -2.33, "RPBE": -0.73, "range": "1.60 eV, 85% of their mean size (0.15 eV without RPBE)", "signs": "agree"}, "formation_energy_eV": {"reaction": "CH4(g) + SiH4(g) + 3 HBr(g) → SiBr3CH3* + 4 H2(g)", "rev-vdW-DF2": -4.54, "r²SCAN+rVV10": -4.53, "optB88-vdW": -4.65, "RPBE": -2.59, "range": "2.06 eV, 51% of their mean size (0.12 eV without RPBE)", "signs": "agree"}, "desorption": {"about": "Whole, by detailed balance with an ideal gas, assuming that every collision sticks with no barrier, on 15 sites a nm². It may react sooner. The adsorbate's atoms vibrate harmonically on a rigid slab, with imaginary modes and those under 50 cm⁻¹ raised to that, which understates the entropy of what is loosely bound.", "°C": [200, 300, 400], "rev-vdW-DF2_zero_point_change_on_adsorbing_eV": -0.0, "free_energy_of_adsorption_at_10_Pa_eV": {"rev-vdW-DF2": [-0.96, -0.7, -0.44], "r²SCAN+rVV10": [-0.85, -0.59, -0.33], "optB88-vdW": [-1.0, -0.73, -0.47], "RPBE": [0.6, 0.87, 1.13]}, "log10_rate_constant_per_s": {"rev-vdW-DF2": [-6.6, -2.5, 0.3], "r²SCAN+rVV10": [-5.4, -1.5, 1.2], "optB88-vdW": [-7.0, -2.8, 0.1], "RPBE": [10.1, 11.3, 12.1], "range": [17.1, 14.1, 12.0], "range_without_RPBE": [1.6, 1.3, 1.1]}}, "in_rev-vdW-DF2": {"bonded": "Si to 1 Si; Br to 1 Mo (×3)", "bonds_to_the_slab_Å": {"Si5–Si(s)": [2.47], "Br6–Mo(s)": [2.71], "Br7–Mo(s)": [2.69], "Br8–Mo(s)": [2.69]}, "own_bonds_Å": {"C1–H2": 1.1, "C1–H3": 1.1, "C1–H4": 1.1, "C1–Si5": 1.89, "Si5–Br6": 2.49, "Si5–Br7": 2.53, "Si5–Br8": 2.54}, "bader_charge_e": -0.76, "bader_charges_e": {"C1": -0.69, "H2": 0.03, "H3": 0.03, "H4": 0.03, "Si5": 1.45, "Br6": -0.54, "Br7": -0.53, "Br8": -0.53}, "work_function_eV": {"clean": 4.45, "with_it": 4.45}, "d_band_centre_of_the_bonded_atoms_when_clean_eV": -0.11, "largest_move_of_a_slab_atom_Å": 0.26, "wavenumbers_cm-1": "34 39 42 66 73 119 124 128 138 180 187 232 234 243 248 666 769 771 1220 1397 1398 2942 3033 3034", "structure_Å": "C1 0.00 0.00 4.62; H2 0.67 0.78 5.01; H3 -1.03 0.20 4.96; H4 0.32 -0.98 5.01; Si5 0.06 -0.01 2.73; Br6 2.51 -0.48 2.66; Br7 -1.52 -2.00 2.62; Br8 -0.68 2.41 2.62; Si(s) 0.00 0.00 0.26; Mo(s) 2.63 -0.50 -0.05; Mo(s) -1.70 -2.02 -0.06; Mo(s) -0.83 2.51 -0.06"}, "run_times": ["a search for a fragment's poses with the learned potential PET-MAD (92 atoms): 930 s on 16 vCPUs (Intel Xeon).", "relaxations with a learned potential, and not DFT (92 atoms): 29 s on one shared H100.", "rev-vdW-DF2 relaxation of a slab, 3 runs (84 to 92 atoms): 23 to 105 s each on 16 vCPUs (AMD EPYC).", "rev-vdW-DF2 single point on a slab, with a search for lower electronic states, 3 runs (84 to 92 atoms): 23 to 478 s each on 16 vCPUs (AMD EPYC, Intel Xeon).", "r²SCAN+rVV10 single point on a slab, with a search for lower electronic states, 2 runs (84 to 92 atoms): 89 to 188 s each on 16 vCPUs (AMD EPYC).", "optB88-vdW single point on a slab, with a search for lower electronic states, 2 runs (84 to 92 atoms): 34 to 60 s each on 16 vCPUs (AMD EPYC).", "RPBE single point on a slab, with a search for lower electronic states, 2 runs (84 to 92 atoms): 37 to 74 s each on 16 vCPUs (AMD EPYC, Intel Xeon).", "rev-vdW-DF2 force constants of an adsorbate by finite differences in the DFT code, 2 runs (92 atoms): 311 to 432 s each on 16 vCPUs (AMD EPYC, Intel Xeon)."]}